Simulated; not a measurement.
{"material": "monolayer MoSi₂N₄ on Nb(100)", "family": "contacts to monolayer semiconductors", "design": {"channel": "MoSi2N4", "contact": "Nb", "face": "(100)"}, "system": "monolayer MoSi₂N₄ on Nb(100)", "channel": "MoSi₂N₄", "contact": "Nb", "contact_structure": "bcc", "contact_face": "(100)", "method": "One unstrained sheet on a slab of the contact, relaxed in r²SCAN+rVV10 by our DFT code, with 0.1 eV of Gaussian smearing, from a structure that the learned potential PET-MAD had chosen and relaxed. The free sheet's HSE06 band edges, with spin–orbit shifts from r²SCAN in VASP, are placed by the electrostatic potential at the sheet's innermost atoms. The values are the cells' weighted mean.", "check_against_measurements": {"summary": "Against published spectra of 18 monolayers on clean conductors (such as those of Bruix et al.), hole barriers were 0.20 eV off (root mean square, and 0.64 at worst), and the change from one channel to another 0.13 eV off, while three monolayer transistors' electron barriers (Xing et al. and Liu et al.) were 0.16 to 0.63 eV under the calculated ones. The change from one contact to another is much less sure: in those spectra it was 0.23 eV off, no better than predicting no change (0.20), and in devices, mostly of thicker flakes that were calculated as one sheet, it was 0.34 eV off against 0.42, a gain that rests on one laboratory's series, with only 5 of 14 large calculated changes measured at half their size or more. One more measured contact gave no result, as its relaxation didn't settle. A later comparison, with one spectrum each of MoSSe, WSSe, PtTe₂, phosphorene, arsenene and PbI₂ (such as that of Sakano et al.), was worse: their hole barriers were 0.38 eV off (0.73 for phosphorene), and a change of channel 0.41 eV, against 0.73 for predicting none. Beyond those, only the dichalcogenides of Mo and W, PtSe₂, InSe and GaSe were compared. The other properties, the metallic compounds and most of the other contacts weren't.", "properties": {"electron barrier": {"bar": "missed, with an error of 0.23 eV in a change of contact in spectra, against 0.20 for predicting no change, though it met the bar in devices and, over all the spectra, for a change of channel", "least_change_taken_as_resolved": "0.45 eV"}, "hole barrier": {"bar": "missed, with an error of 0.23 eV in a change of contact in spectra, against 0.20 for predicting no change, though it met the bar in devices and, over all the spectra, for a change of channel", "least_change_taken_as_resolved": "0.45 eV"}}, "failed": {"a barrier's change between two contacts, against spectra": "an error in a change of 0.23 eV, against a bar of 0.40 and 0.20 for predicting no change, though it beat that against devices"}}, "limits": "This is an ideal, clean and static contact to an undoped sheet, unlike a metal that is evaporated straight onto one. The free sheet's edges are moved rigidly, which leaves out the contact's screening of the gap and the mixing of their states. Barriers read from transistors can be far lower. Only pure Fe, Co and Ni have spin, and no charge density wave is looked for, though a contact's free top layer can relax into one. The sheet can shift one thin slab's work function by up to about 0.3 eV.", "caution": "Some of these results are doubtful; see the notes after them.", "definitions": "The electron barrier is the sheet's conduction edge less the Fermi level, and the hole barrier the Fermi level less its valence edge. The spacing is between the two facing planes of atoms. The work of separation parts the two without letting either relax.", "free_sheet": {"structure": "MoSi₂N₄ type (α₁)", "lattice_A": [2.889, 2.889], "ionisation_energy_eV": 5.873, "electron_affinity_eV": 3.496}, "values": {"electron_barrier_eV": -0.048, "hole_barrier_eV": 2.425, "work_function_of_slab_underside_eV": 3.65, "vacuum_level_change_on_adding_sheet_eV": -0.24, "rigid_work_of_separation_J_per_m2": 0.769, "spacing_between_outer_planes_A": 2.521}, "cells": [{"contact_thickness": "5 planes", "contact_strains": [0.0189, -0.0196], "area_A2": 108.44, "weight": 0.5, "values": {"electron_barrier_eV": -0.046, "hole_barrier_eV": 2.423, "work_function_of_slab_underside_eV": 3.644, "vacuum_level_change_on_adding_sheet_eV": -0.231, "rigid_work_of_separation_J_per_m2": 0.757, "spacing_between_outer_planes_A": 2.538}, "largest_force_eV_per_A": 0.044, "structure_from_learned_potential": {"cell_A": [[-2.889, 10.009, 0.0], [-10.113, -2.502, 0.0], [0.0, 0.0, 29.782]], "symbols": ["Mo", "N", "Si", "N", "N", "Si", "N", "Mo", "N", "Si", "N", "N", "Si", "N", "Mo", "N", "Si", "N", "N", "Si", "N", "Mo", "N", "Si", "N", "N", "Si", "N", "Mo", "N", "Si", "N", "N", "Si", "N", "Mo", "N", "Si", "N", "N", "Si", "N", "Mo", "N", "Si", "N", "N", "Si", "N", "Mo", "N", "Si", "N", "N", "Si", "N", "Mo", "N", "Si", "N", "N", "Si", "N", "Mo", "N", "Si", "N", "N", "Si", "N", "Mo", "N", "Si", "N", "N", "Si", "N", "Mo", "N", "Si", "N", "N", "Si", "N", "Mo", "N", "Si", "N", "N", "Si", "N", "Mo", "N", "Si", "N", "N", "Si", "N", "Mo", "N", "Si", "N", "N", "Si", "N", "Nb", "Nb", "Nb", "Nb", "Nb", "Nb", "Nb", "Nb", "Nb", "Nb", "Nb", "Nb", "Nb", "Nb", "Nb", "Nb", "Nb", "Nb", "Nb", "Nb", "Nb", "Nb", "Nb", "Nb", "Nb", "Nb", "Nb", "Nb", "Nb", "Nb", "Nb", "Nb", "Nb", "Nb", "Nb", "Nb", "Nb", "Nb", "Nb", "Nb", "Nb", "Nb", "Nb", "Nb", "Nb", "Nb", "Nb", "Nb", "Nb", "Nb"], "positions_A": [[-19.702, 3.077, 19.274], [-19.698, 4.748, 20.527], [-19.704, 4.745, 22.266], [-18.259, 3.91, 22.762], [-19.708, 4.748, 17.984], [-19.726, 4.735, 16.294], [-18.272, 3.91, 15.687], [-21.146, 5.578, 19.282], [-21.141, 7.248, 20.534], [-21.148, 7.248, 22.272], [-19.702, 6.414, 22.766], [-21.156, 7.247, 18.002], [-21.171, 7.241, 16.319], [-19.731, 6.412, 15.695], [-22.592, 8.077, 19.295], [-22.588, 9.749, 20.546], [-22.593, 9.751, 22.281], [-21.146, 8.916, 22.773], [-22.606, 9.74, 18.035], [-22.61, 9.739, 16.361], [-21.189, 8.911, 15.722], [-16.82, 3.079, 19.257], [-16.82, 4.748, 20.514], [-16.819, 4.745, 22.254], [-15.377, 3.91, 22.764], [-16.819, 4.742, 17.972], [-16.81, 4.746, 16.286], [-15.34, 3.938, 15.707], [-18.261, 5.58, 19.253], [-18.262, 7.249, 20.51], [-18.262, 7.246, 22.252], [-16.82, 6.412, 22.76], [-18.26, 7.243, 17.956], [-18.256, 7.237, 16.266], [-16.781, 6.416, 15.696], [-19.703, 8.082, 19.253], [-19.704, 9.75, 20.514], [-19.706, 9.748, 22.255], [-18.263, 8.913, 22.757], [-19.706, 9.748, 17.958], [-19.714, 9.737, 16.264], [-18.24, 8.917, 15.684], [-21.146, 10.584, 19.264], [-21.146, 12.253, 20.522], [-21.15, 12.251, 22.262], [-19.706, 11.416, 22.759], [-21.152, 12.254, 17.971], [-21.167, 12.239, 16.278], [-19.704, 11.418, 15.682], [-13.929, 3.082, 19.267], [-13.938, 4.747, 20.534], [-13.932, 4.747, 22.272], [-12.486, 3.915, 22.78], [-13.914, 4.762, 17.994], [-13.911, 4.77, 16.304], [-12.473, 3.912, 15.732], [-15.374, 5.585, 19.26], [-15.383, 7.25, 20.527], [-15.376, 7.248, 22.265], [-13.932, 6.416, 22.775], [-15.369, 7.268, 17.989], [-15.363, 7.285, 16.301], [-13.92, 6.448, 15.731], [-16.821, 8.087, 19.255], [-16.827, 9.753, 20.521], [-16.82, 9.75, 22.26], [-15.377, 8.917, 22.771], [-16.825, 9.77, 17.987], [-16.811, 9.785, 16.302], [-15.36, 8.968, 15.746], [-18.267, 10.588, 19.255], [-18.268, 12.254, 20.517], [-18.264, 12.251, 22.257], [-16.822, 11.418, 22.768], [-18.273, 12.263, 17.981], [-18.258, 12.272, 16.295], [-16.797, 11.466, 15.737], [-11.039, 3.071, 19.305], [-11.035, 4.746, 20.552], [-11.037, 4.748, 22.286], [-9.589, 3.914, 22.78], [-11.05, 4.729, 18.053], [-11.041, 4.725, 16.383], [-9.628, 3.886, 15.77], [-12.486, 5.575, 19.303], [-12.482, 7.249, 20.55], [-12.483, 7.25, 22.284], [-11.035, 6.418, 22.782], [-12.486, 7.234, 18.049], [-12.472, 7.224, 16.376], [-11.055, 6.366, 15.792], [-13.93, 8.081, 19.293], [-13.931, 9.751, 20.547], [-13.929, 9.752, 22.282], [-12.481, 8.921, 22.782], [-13.918, 9.747, 18.033], [-13.905, 9.734, 16.353], [-12.484, 8.864, 15.781], [-15.374, 10.587, 19.28], [-15.38, 12.252, 20.542], [-15.376, 12.254, 22.278], [-13.929, 11.422, 22.782], [-15.355, 12.26, 18.011], [-15.349, 12.255, 16.324], [-13.916, 11.385, 15.753], [-5.64, 8.222, 13.434], [-3.808, 5.466, 13.471], [-1.953, 2.744, 13.415], [-0.033, 0.03, 13.365], [-8.345, 6.499, 13.267], [-6.524, 3.798, 13.274], [-4.67, 1.056, 13.308], [-11.124, 4.796, 13.362], [-9.218, 2.011, 13.35], [-7.304, -0.782, 13.284], [-3.314, 7.745, 11.869], [-11.578, 2.519, 11.867], [-9.714, -0.216, 11.876], [-10.716, 7.021, 11.85], [-6.051, 6.016, 11.85], [-4.178, 3.256, 11.855], [-2.295, 0.478, 11.881], [-8.827, 4.251, 11.844], [-6.937, 1.5, 11.846], [-5.038, -1.249, 11.854], [-11.124, 4.754, 10.151], [-9.246, 2.002, 10.151], [-7.368, -0.751, 10.151], [-8.379, 6.506, 10.151], [-3.756, 5.505, 10.151], [-1.878, 2.752, 10.151], [0.0, 0.0, 10.151], [-6.501, 3.753, 10.151], [-4.623, 1.001, 10.151], [-5.634, 8.257, 10.151], [-8.812, 4.254, 8.462], [-6.934, 1.501, 8.462], [-5.056, -1.251, 8.462], [-6.068, 6.005, 8.462], [-11.557, 2.502, 8.462], [-9.679, -0.25, 8.462], [-10.69, 7.006, 8.462], [-4.19, 3.253, 8.462], [-2.311, 0.5, 8.462], [-3.323, 7.757, 8.462], [-6.501, 3.753, 7.0], [-4.623, 1.001, 7.0], [-5.634, 8.257, 7.0], [-3.756, 5.505, 7.0], [-9.246, 2.002, 7.0], [-7.368, -0.751, 7.0], [-8.379, 6.506, 7.0], [-1.878, 2.752, 7.0], [0.0, 0.0, 7.0], [-11.124, 4.754, 7.0]]}, "structure_after_dft": {"cell_A": [[-2.889, 10.009, 0.0], [-10.113, -2.502, 0.0], [0.0, 0.0, 29.782]], "symbols": ["Mo", "N", "Si", "N", "N", "Si", "N", "Mo", "N", "Si", "N", "N", "Si", "N", "Mo", "N", "Si", "N", "N", "Si", "N", "Mo", "N", "Si", "N", "N", "Si", "N", "Mo", "N", "Si", "N", "N", "Si", "N", "Mo", "N", "Si", "N", "N", "Si", "N", "Mo", "N", "Si", "N", "N", "Si", "N", "Mo", "N", "Si", "N", "N", "Si", "N", "Mo", "N", "Si", "N", "N", "Si", "N", "Mo", "N", "Si", "N", "N", "Si", "N", "Mo", "N", "Si", "N", "N", "Si", "N", "Mo", "N", "Si", "N", "N", "Si", "N", "Mo", "N", "Si", "N", "N", "Si", "N", "Mo", "N", "Si", "N", "N", "Si", "N", "Mo", "N", "Si", "N", "N", "Si", "N", "Nb", "Nb", "Nb", "Nb", "Nb", "Nb", "Nb", "Nb", "Nb", "Nb", "Nb", "Nb", "Nb", "Nb", "Nb", "Nb", "Nb", "Nb", "Nb", "Nb", "Nb", "Nb", "Nb", "Nb", "Nb", "Nb", "Nb", "Nb", "Nb", "Nb", "Nb", "Nb", "Nb", "Nb", "Nb", "Nb", "Nb", "Nb", "Nb", "Nb", "Nb", "Nb", "Nb", "Nb", "Nb", "Nb", "Nb", "Nb", "Nb", "Nb"], "positions_A": [[-19.195, 3.497, 19.319], [-19.19, 5.168, 20.556], [-19.196, 5.168, 22.29], [-17.749, 4.333, 22.777], [-19.195, 5.166, 18.077], [-19.216, 5.158, 16.36], [-17.784, 4.32, 15.797], [-20.641, 5.999, 19.324], [-20.635, 7.671, 20.56], [-20.64, 7.672, 22.293], [-19.192, 6.838, 22.78], [-20.642, 7.667, 18.093], [-20.647, 7.673, 16.384], [-19.234, 6.821, 15.824], [-22.087, 8.502, 19.327], [-22.085, 10.174, 20.563], [-22.086, 10.174, 22.294], [-20.638, 9.341, 22.784], [-22.093, 10.167, 18.1], [-22.092, 10.178, 16.393], [-20.679, 9.33, 15.864], [-16.308, 3.497, 19.292], [-16.302, 5.166, 20.532], [-16.307, 5.165, 22.268], [-14.865, 4.328, 22.763], [-16.319, 5.162, 18.036], [-16.311, 5.145, 16.313], [-14.856, 4.338, 15.811], [-17.75, 5.999, 19.3], [-17.741, 7.671, 20.532], [-17.75, 7.668, 22.269], [-16.307, 6.832, 22.763], [-17.754, 7.657, 18.034], [-17.766, 7.637, 16.314], [-16.293, 6.818, 15.776], [-19.192, 8.502, 19.305], [-19.186, 10.172, 20.539], [-19.195, 10.171, 22.275], [-17.749, 9.336, 22.762], [-19.198, 10.166, 18.048], [-19.223, 10.15, 16.328], [-17.779, 9.304, 15.779], [-20.638, 11.005, 19.312], [-20.634, 12.674, 20.549], [-20.64, 12.674, 22.284], [-19.194, 11.839, 22.77], [-20.641, 12.673, 18.057], [-20.666, 12.658, 16.332], [-19.225, 11.815, 15.783], [-13.423, 3.5, 19.28], [-13.431, 5.163, 20.532], [-13.423, 5.165, 22.269], [-11.98, 4.331, 22.772], [-13.406, 5.178, 18.03], [-13.411, 5.173, 16.301], [-11.944, 4.349, 15.781], [-14.865, 6.001, 19.279], [-14.872, 7.668, 20.525], [-14.867, 7.668, 22.262], [-13.425, 6.833, 22.768], [-14.856, 7.676, 18.023], [-14.846, 7.677, 16.303], [-13.392, 6.855, 15.768], [-16.307, 8.506, 19.27], [-16.31, 10.17, 20.516], [-16.309, 10.169, 22.256], [-14.869, 9.334, 22.761], [-16.31, 10.178, 17.994], [-16.316, 10.175, 16.25], [-14.827, 9.359, 15.772], [-17.751, 11.004, 19.277], [-17.751, 12.67, 20.524], [-17.753, 12.671, 22.261], [-16.311, 11.834, 22.759], [-17.762, 12.669, 18.026], [-17.77, 12.677, 16.299], [-16.302, 11.878, 15.766], [-10.534, 3.498, 19.324], [-10.532, 5.168, 20.562], [-10.531, 5.169, 22.293], [-9.084, 4.337, 22.788], [-10.538, 5.162, 18.097], [-10.522, 5.172, 16.389], [-9.108, 4.322, 15.886], [-11.979, 6.001, 19.318], [-11.981, 7.671, 20.557], [-11.977, 7.671, 22.289], [-10.531, 6.839, 22.788], [-11.978, 7.666, 18.082], [-11.956, 7.669, 16.368], [-10.53, 6.822, 15.887], [-13.422, 8.504, 19.305], [-13.431, 10.172, 20.546], [-13.422, 10.173, 22.28], [-11.977, 9.341, 22.783], [-13.412, 10.172, 18.064], [-13.382, 10.172, 16.35], [-11.946, 9.327, 15.863], [-14.868, 11.007, 19.282], [-14.878, 12.669, 20.536], [-14.868, 12.673, 22.271], [-13.424, 11.841, 22.777], [-14.857, 12.682, 18.038], [-14.843, 12.684, 16.317], [-13.391, 11.836, 15.825], [-5.835, 8.626, 13.387], [-3.612, 5.12, 13.374], [-1.977, 2.51, 13.398], [-0.071, -0.176, 13.185], [-8.083, 6.718, 13.236], [-6.372, 4.006, 13.243], [-4.542, 1.382, 13.413], [-11.335, 4.593, 13.199], [-9.271, 1.987, 13.133], [-7.334, -0.782, 13.168], [-3.374, 7.691, 11.796], [-11.562, 2.454, 11.743], [-9.674, -0.27, 11.771], [-10.691, 6.978, 11.77], [-5.999, 6.095, 11.785], [-4.194, 3.26, 11.671], [-2.298, 0.494, 11.728], [-8.802, 4.283, 11.78], [-6.935, 1.53, 11.812], [-5.06, -1.16, 11.737], [-11.124, 4.754, 10.062], [-9.246, 2.002, 10.062], [-7.368, -0.751, 10.062], [-8.379, 6.506, 10.062], [-3.756, 5.505, 10.062], [-1.878, 2.752, 10.062], [0.0, 0.0, 10.062], [-6.501, 3.753, 10.062], [-4.623, 1.001, 10.062], [-5.634, 8.257, 10.062], [-8.812, 4.254, 8.403], [-6.934, 1.501, 8.403], [-5.056, -1.251, 8.403], [-6.068, 6.005, 8.403], [-11.557, 2.502, 8.403], [-9.679, -0.25, 8.403], [-10.69, 7.006, 8.403], [-4.19, 3.253, 8.403], [-2.311, 0.5, 8.403], [-3.323, 7.757, 8.403], [-6.501, 3.753, 6.974], [-4.623, 1.001, 6.974], [-5.634, 8.257, 6.974], [-3.756, 5.505, 6.974], [-9.246, 2.002, 6.974], [-7.368, -0.751, 6.974], [-8.379, 6.506, 6.974], [-1.878, 2.752, 6.974], [0.0, 0.0, 6.974], [-11.124, 4.754, 6.974]]}}, {"contact_thickness": "6 planes", "contact_strains": [0.0189, -0.0196], "area_A2": 108.44, "weight": 0.5, "values": {"electron_barrier_eV": -0.049, "hole_barrier_eV": 2.426, "work_function_of_slab_underside_eV": 3.657, "vacuum_level_change_on_adding_sheet_eV": -0.25, "rigid_work_of_separation_J_per_m2": 0.782, "spacing_between_outer_planes_A": 2.504}, "largest_force_eV_per_A": 0.049, "structure_from_learned_potential": {"cell_A": [[-2.889, 10.009, 0.0], [-10.113, -2.502, 0.0], [0.0, 0.0, 31.454]], "symbols": ["Mo", "N", "Si", "N", "N", "Si", "N", "Mo", "N", "Si", "N", "N", "Si", "N", "Mo", "N", "Si", "N", "N", "Si", "N", "Mo", "N", "Si", "N", "N", "Si", "N", "Mo", "N", "Si", "N", "N", "Si", "N", "Mo", "N", "Si", "N", "N", "Si", "N", "Mo", "N", "Si", "N", "N", "Si", "N", "Mo", "N", "Si", "N", "N", "Si", "N", "Mo", "N", "Si", "N", "N", "Si", "N", "Mo", "N", "Si", "N", "N", "Si", "N", "Mo", "N", "Si", "N", "N", "Si", "N", "Mo", "N", "Si", "N", "N", "Si", "N", "Mo", "N", "Si", "N", "N", "Si", "N", "Mo", "N", "Si", "N", "N", "Si", "N", "Mo", "N", "Si", "N", "N", "Si", "N", "Nb", "Nb", "Nb", "Nb", "Nb", "Nb", "Nb", "Nb", "Nb", "Nb", "Nb", "Nb", "Nb", "Nb", "Nb", "Nb", "Nb", "Nb", "Nb", "Nb", "Nb", "Nb", "Nb", "Nb", "Nb", "Nb", "Nb", "Nb", "Nb", "Nb", "Nb", "Nb", "Nb", "Nb", "Nb", "Nb", "Nb", "Nb", "Nb", "Nb", "Nb", "Nb", "Nb", "Nb", "Nb", "Nb", "Nb", "Nb", "Nb", "Nb", "Nb", "Nb", "Nb", "Nb", "Nb", "Nb", "Nb", "Nb", "Nb", "Nb"], "positions_A": [[-14.501, 5.036, 20.929], [-14.502, 6.703, 22.19], [-14.499, 6.7, 23.93], [-13.056, 5.866, 24.441], [-14.505, 6.711, 19.655], [-14.489, 6.721, 17.969], [-13.028, 5.912, 17.41], [-15.943, 7.536, 20.929], [-15.944, 9.204, 22.186], [-15.942, 9.201, 23.926], [-14.5, 8.367, 24.436], [-15.941, 9.2, 19.644], [-15.931, 9.204, 17.959], [-14.461, 8.394, 17.381], [-17.384, 10.037, 20.925], [-17.386, 11.705, 22.183], [-17.386, 11.703, 23.924], [-15.944, 10.869, 24.432], [-17.382, 11.7, 19.63], [-17.379, 11.696, 17.939], [-15.903, 10.875, 17.369], [-11.608, 5.035, 20.952], [-11.614, 6.701, 22.214], [-11.61, 6.702, 23.95], [-10.163, 5.87, 24.454], [-11.589, 6.709, 19.684], [-11.583, 6.705, 17.997], [-10.151, 5.836, 17.423], [-13.052, 7.539, 20.941], [-13.061, 9.204, 22.207], [-13.055, 9.204, 23.944], [-11.61, 8.372, 24.452], [-13.038, 9.22, 19.668], [-13.035, 9.229, 17.979], [-11.598, 8.372, 17.404], [-14.497, 10.042, 20.933], [-14.506, 11.707, 22.2], [-14.5, 11.705, 23.938], [-13.055, 10.873, 24.447], [-14.492, 11.725, 19.664], [-14.486, 11.743, 17.977], [-13.045, 10.907, 17.404], [-15.944, 12.544, 20.929], [-15.95, 14.21, 22.194], [-15.944, 14.207, 23.933], [-14.501, 13.374, 24.444], [-15.948, 14.226, 19.662], [-15.933, 14.242, 17.978], [-14.483, 13.426, 17.421], [-8.713, 5.027, 20.967], [-8.71, 6.7, 22.218], [-8.715, 6.701, 23.953], [-7.268, 5.866, 24.445], [-8.728, 6.691, 19.706], [-8.73, 6.689, 18.033], [-7.308, 5.862, 17.394], [-10.162, 7.528, 20.976], [-10.158, 9.203, 22.223], [-10.161, 9.204, 23.957], [-8.713, 8.37, 24.452], [-10.172, 9.186, 19.722], [-10.163, 9.181, 18.051], [-8.747, 8.342, 17.438], [-11.609, 10.032, 20.974], [-11.605, 11.706, 22.222], [-11.607, 11.707, 23.956], [-10.159, 10.875, 24.454], [-11.608, 11.691, 19.718], [-11.594, 11.681, 18.045], [-10.177, 10.823, 17.457], [-13.053, 12.538, 20.964], [-13.054, 14.208, 22.219], [-13.053, 14.209, 23.954], [-11.605, 13.378, 24.454], [-13.04, 14.205, 19.704], [-13.029, 14.192, 18.024], [-11.606, 13.322, 17.448], [-5.824, 5.032, 20.926], [-5.826, 6.7, 22.187], [-5.828, 6.698, 23.928], [-4.385, 5.864, 24.43], [-5.828, 6.699, 19.632], [-5.834, 6.69, 17.939], [-4.361, 5.869, 17.359], [-7.268, 7.535, 20.936], [-7.268, 9.204, 22.194], [-7.272, 9.201, 23.934], [-5.828, 8.366, 24.431], [-7.274, 9.205, 19.644], [-7.287, 9.192, 17.951], [-5.823, 8.371, 17.356], [-8.712, 10.036, 20.946], [-8.71, 11.707, 22.199], [-8.716, 11.704, 23.938], [-7.271, 10.869, 24.434], [-8.719, 11.708, 19.656], [-8.736, 11.696, 17.966], [-7.281, 10.872, 17.361], [-10.156, 12.537, 20.954], [-10.152, 14.207, 22.206], [-10.16, 14.207, 23.944], [-8.713, 13.372, 24.438], [-10.167, 14.206, 19.674], [-10.18, 14.201, 17.992], [-8.741, 13.373, 17.367], [-5.652, 8.295, 14.952], [-3.799, 5.553, 14.983], [-1.877, 2.704, 15.107], [-0.05, -0.05, 15.147], [-8.342, 6.523, 15.029], [-6.43, 3.716, 14.962], [-4.579, 0.985, 14.946], [-11.214, 4.736, 15.101], [-9.274, 2.033, 15.044], [-7.358, -0.704, 15.036], [-3.309, 7.757, 13.51], [-11.535, 2.474, 13.542], [-9.662, -0.268, 13.525], [-10.706, 7.02, 13.524], [-6.069, 6.003, 13.506], [-4.168, 3.253, 13.513], [-2.292, 0.509, 13.507], [-8.848, 4.291, 13.538], [-6.959, 1.519, 13.51], [-5.068, -1.253, 13.503], [-11.124, 4.754, 11.859], [-9.246, 2.002, 11.859], [-7.368, -0.751, 11.859], [-8.379, 6.506, 11.859], [-3.756, 5.505, 11.859], [-1.878, 2.752, 11.859], [0.0, 0.0, 11.859], [-6.501, 3.753, 11.859], [-4.623, 1.001, 11.859], [-5.634, 8.257, 11.859], [-8.812, 4.254, 10.127], [-6.934, 1.501, 10.127], [-5.056, -1.251, 10.127], [-6.068, 6.005, 10.127], [-11.557, 2.502, 10.127], [-9.679, -0.25, 10.127], [-10.69, 7.006, 10.127], [-4.19, 3.253, 10.127], [-2.311, 0.5, 10.127], [-3.323, 7.757, 10.127], [-6.501, 3.753, 8.479], [-4.623, 1.001, 8.479], [-5.634, 8.257, 8.479], [-3.756, 5.505, 8.479], [-9.246, 2.002, 8.479], [-7.368, -0.751, 8.479], [-8.379, 6.506, 8.479], [-1.878, 2.752, 8.479], [0.0, 0.0, 8.479], [-11.124, 4.754, 8.479], [-4.19, 3.253, 7.0], [-2.311, 0.5, 7.0], [-3.323, 7.757, 7.0], [-11.557, 2.502, 7.0], [-6.934, 1.501, 7.0], [-7.946, 8.758, 7.0], [-6.068, 6.005, 7.0], [-9.679, -0.25, 7.0], [-10.69, 7.006, 7.0], [-8.812, 4.254, 7.0]]}, "structure_after_dft": {"cell_A": [[-2.889, 10.009, 0.0], [-10.113, -2.502, 0.0], [0.0, 0.0, 31.454]], "symbols": ["Mo", "N", "Si", "N", "N", "Si", "N", "Mo", "N", "Si", "N", "N", "Si", "N", "Mo", "N", "Si", "N", "N", "Si", "N", "Mo", "N", "Si", "N", "N", "Si", "N", "Mo", "N", "Si", "N", "N", "Si", "N", "Mo", "N", "Si", "N", "N", "Si", "N", "Mo", "N", "Si", "N", "N", "Si", "N", "Mo", "N", "Si", "N", "N", "Si", "N", "Mo", "N", "Si", "N", "N", "Si", "N", "Mo", "N", "Si", "N", "N", "Si", "N", "Mo", "N", "Si", "N", "N", "Si", "N", "Mo", "N", "Si", "N", "N", "Si", "N", "Mo", "N", "Si", "N", "N", "Si", "N", "Mo", "N", "Si", "N", "N", "Si", "N", "Mo", "N", "Si", "N", "N", "Si", "N", "Nb", "Nb", "Nb", "Nb", "Nb", "Nb", "Nb", "Nb", "Nb", "Nb", "Nb", "Nb", "Nb", "Nb", "Nb", "Nb", "Nb", "Nb", "Nb", "Nb", "Nb", "Nb", "Nb", "Nb", "Nb", "Nb", "Nb", "Nb", "Nb", "Nb", "Nb", "Nb", "Nb", "Nb", "Nb", "Nb", "Nb", "Nb", "Nb", "Nb", "Nb", "Nb", "Nb", "Nb", "Nb", "Nb", "Nb", "Nb", "Nb", "Nb", "Nb", "Nb", "Nb", "Nb", "Nb", "Nb", "Nb", "Nb", "Nb", "Nb"], "positions_A": [[-14.387, 5.679, 20.973], [-14.389, 7.341, 22.218], [-14.388, 7.34, 23.959], [-12.948, 6.505, 24.466], [-14.39, 7.348, 19.682], [-14.398, 7.343, 17.92], [-12.894, 6.528, 17.479], [-15.828, 8.174, 20.978], [-15.83, 9.84, 22.229], [-15.832, 9.841, 23.966], [-14.39, 9.004, 24.464], [-15.842, 9.841, 19.731], [-15.849, 9.849, 18.004], [-14.379, 9.06, 17.47], [-17.276, 10.676, 20.998], [-17.27, 12.345, 22.238], [-17.275, 12.344, 23.975], [-15.833, 11.506, 24.469], [-17.288, 12.342, 19.74], [-17.28, 12.327, 18.015], [-15.824, 11.52, 17.509], [-11.501, 5.676, 21.013], [-11.513, 7.343, 22.252], [-11.502, 7.343, 23.986], [-10.057, 6.512, 24.491], [-11.486, 7.343, 19.77], [-11.459, 7.34, 18.056], [-10.02, 6.494, 17.562], [-12.949, 8.176, 20.983], [-12.958, 9.838, 22.242], [-12.947, 9.843, 23.978], [-11.503, 9.012, 24.485], [-12.934, 9.855, 19.746], [-12.925, 9.858, 18.027], [-11.472, 9.008, 17.528], [-14.392, 10.68, 20.987], [-14.4, 12.343, 22.239], [-14.391, 12.344, 23.976], [-12.949, 11.51, 24.48], [-14.375, 12.358, 19.737], [-14.382, 12.354, 18.009], [-12.912, 11.532, 17.488], [-15.834, 13.181, 20.985], [-15.842, 14.849, 22.23], [-15.835, 14.847, 23.968], [-14.394, 14.012, 24.474], [-15.825, 14.855, 19.731], [-15.816, 14.861, 18.014], [-14.361, 14.038, 17.476], [-8.608, 5.672, 21.035], [-8.602, 7.343, 22.271], [-8.607, 7.344, 24.003], [-7.158, 6.511, 24.489], [-8.61, 7.339, 19.805], [-8.614, 7.346, 18.098], [-7.205, 6.492, 17.53], [-10.054, 8.175, 21.038], [-10.051, 9.846, 22.274], [-10.052, 9.847, 24.005], [-8.603, 9.014, 24.494], [-10.062, 9.84, 19.815], [-10.062, 9.849, 18.113], [-8.654, 9.001, 17.572], [-11.503, 10.677, 21.036], [-11.501, 12.347, 22.273], [-11.499, 12.348, 24.004], [-10.051, 11.516, 24.499], [-11.506, 12.34, 19.81], [-11.491, 12.348, 18.105], [-10.079, 11.497, 17.595], [-12.948, 13.181, 21.027], [-12.95, 14.85, 22.266], [-12.945, 14.85, 23.998], [-11.499, 14.019, 24.498], [-12.945, 14.846, 19.793], [-12.924, 14.846, 18.082], [-11.5, 13.996, 17.597], [-5.716, 5.671, 21.009], [-5.707, 7.345, 22.239], [-5.716, 7.341, 23.976], [-4.273, 6.505, 24.47], [-5.723, 7.328, 19.744], [-5.737, 7.308, 18.027], [-4.263, 6.496, 17.48], [-7.159, 8.174, 21.015], [-7.151, 9.846, 22.246], [-7.16, 9.844, 23.981], [-5.714, 9.009, 24.468], [-7.17, 9.838, 19.758], [-7.195, 9.819, 18.04], [-5.762, 8.969, 17.492], [-8.605, 10.678, 21.022], [-8.6, 12.347, 22.258], [-8.606, 12.347, 23.993], [-7.159, 11.511, 24.477], [-8.609, 12.345, 19.766], [-8.634, 12.331, 18.041], [-7.194, 11.486, 17.494], [-10.051, 13.179, 21.03], [-10.046, 14.85, 22.266], [-10.051, 14.85, 23.999], [-8.604, 14.015, 24.486], [-10.052, 14.847, 19.787], [-10.075, 14.84, 18.073], [-8.644, 14.003, 17.506], [-5.54, 8.626, 15.131], [-3.938, 5.829, 15.087], [-1.74, 2.401, 15.094], [-0.103, -0.201, 15.129], [-8.356, 6.474, 14.932], [-6.205, 3.906, 14.976], [-4.465, 1.233, 15.009], [-11.174, 4.602, 14.944], [-9.405, 1.873, 14.932], [-7.376, -0.766, 14.907], [-3.31, 7.755, 13.447], [-11.59, 2.458, 13.5], [-9.677, -0.288, 13.461], [-10.685, 6.988, 13.474], [-6.07, 6.08, 13.452], [-4.122, 3.329, 13.48], [-2.303, 0.504, 13.378], [-8.805, 4.233, 13.473], [-6.916, 1.52, 13.486], [-5.049, -1.225, 13.508], [-11.124, 4.754, 11.839], [-9.246, 2.002, 11.839], [-7.368, -0.751, 11.839], [-8.379, 6.506, 11.839], [-3.756, 5.505, 11.839], [-1.878, 2.752, 11.839], [0.0, 0.0, 11.839], [-6.501, 3.753, 11.839], [-4.623, 1.001, 11.839], [-5.634, 8.257, 11.839], [-8.812, 4.254, 10.113], [-6.934, 1.501, 10.113], [-5.056, -1.251, 10.113], [-6.068, 6.005, 10.113], [-11.557, 2.502, 10.113], [-9.679, -0.25, 10.113], [-10.69, 7.006, 10.113], [-4.19, 3.253, 10.113], [-2.311, 0.5, 10.113], [-3.323, 7.757, 10.113], [-6.501, 3.753, 8.487], [-4.623, 1.001, 8.487], [-5.634, 8.257, 8.487], [-3.756, 5.505, 8.487], [-9.246, 2.002, 8.487], [-7.368, -0.751, 8.487], [-8.379, 6.506, 8.487], [-1.878, 2.752, 8.487], [0.0, 0.0, 8.487], [-11.124, 4.754, 8.487], [-4.19, 3.253, 7.025], [-2.311, 0.5, 7.025], [-3.323, 7.757, 7.025], [-11.557, 2.502, 7.025], [-6.934, 1.501, 7.025], [-7.946, 8.758, 7.025], [-6.068, 6.005, 7.025], [-9.679, -0.25, 7.025], [-10.69, 7.006, 7.025], [-8.812, 4.254, 7.025]]}}], "notes_on_the_results": {"notes": ["in the first cell, the contact's top atoms have rearranged, by up to 0.44 Å over the learned potential's relaxation and DFT's, while the slab's underside was held flat, so the barriers and the step in the vacuum level include any change that this makes in the contact", "in the slab's own method the sheet's conduction edge lies at −0.12 eV from the Fermi level, so with 0.1 eV of smearing electrons enter that band and hold the Fermi level there; the electron barrier uses HSE06's edge with its spin–orbit shift, which lies at +0.07 eV from that one", "some of the sheet's atoms lie about a bond's length from the contact's, so mixed states may lie in its gap"]}, "run_times": ["starting structure from the learned potential PET-MAD, 2 runs (155 to 165 atoms): 100 to 122 s each on 16 vCPUs (AMD EPYC).", "r²SCAN+rVV10 relaxation in our DFT code, 2 runs (155 to 165 atoms): 2,833 to 4,166 s each on 60 vCPUs (Intel Xeon).", "r²SCAN+rVV10 single point in our DFT code, 2 runs (155 to 165 atoms): 265 to 369 s each on 60 vCPUs (Intel Xeon).", "r²SCAN+rVV10 single points on the whole and its two parts in our DFT code, 2 runs (155 to 165 atoms): 222 to 307 s each on 60 vCPUs (AMD EPYC)."]}